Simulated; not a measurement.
{"formula": "TlSbS2", "space_group": "P-1", "property": "the band gap in LAK, TASK, mTASK or HLE17, semilocal stand-ins for a hybrid", "method": {"name": "a meta-GGA made for gaps, starting from the crystal as relaxed in r²SCAN+rVV10", "program": "VASP 6.6.1", "settings": {"functional": "mTASK"}, "run_in": "mTASK", "in_general": "Each meta-GGA is self-consistent on the ground state's structure and magnetic order, without spin–orbit coupling. Against measured gaps, our mean signed errors for s–p semiconductors and for insulators over 4.5 eV were: TASK +0.1 and −0.5 eV, mTASK +0.4 and +0.5, LAK −0.2 and −2.4, HLE17 −0.3 and −1.7, and r²SCAN −0.6 and −2.5. All were low for oxides with empty d shells, and TASK averaged −0.7 in oxides and fluorides. VASP gives the levels, and our own scripts find the band edges. Any check in GPAW calls Libxc through a wrapper of our own for LAK and HLE17, and makes some of its PAW files afresh.", "caveats": ["With Tl, Pb or Bi, mTASK's gaps lay 1.0 eV over the measured ones on average in our six tests, partly for want of spin–orbit coupling."]}, "notes": ["With Tl, Pb or Bi, mTASK's gaps lay 1.0 eV over the measured ones on average in our six tests, partly for want of spin–orbit coupling."], "values": {"band_gap_in_mTASK_in_eV": 2.33, "excess_of_the_least_direct_gap_over_the_band_gap_in_mTASK_in_eV": 0.06}, "structure": {"cell": {"a": 6.148, "b": 6.319, "c": 11.78, "alpha": 101.37, "beta": 97.6, "gamma": 104.03}, "sites": [["Tl", "2i", 0.0606, 0.3087, 0.1613], ["Tl", "2i", 0.3987, 0.7169, 0.5841], ["Sb", "2i", 0.095, 0.2168, 0.6556], ["Sb", "2i", 0.468, 0.7854, 0.0939], ["S", "2i", 0.0877, 0.1824, 0.4058], ["S", "2i", 0.1271, 0.2134, 0.8803], ["S", "2i", 0.4863, 0.8125, 0.8613], ["S", "2i", 0.499, 0.7795, 0.3251]], "relaxed_in": "r²SCAN+rVV10", "starting_structure": "a measured one from the Crystallography Open Database"}, "notes_on_the_results": {"notes": ["Band gap in mTASK, by VASP, on the structure that r²SCAN+rVV10 gave: 2.33 eV, indirect, from a point near k = (−0.44, 0.16, 0.16) to the zone-boundary point k = (0.5, 0, −0.5). At their nearest, the two edges' k-points lie 0.24 Å⁻¹ apart. The least direct gap is 2.39 eV, at a point near k = (−0.46, 0.11, 0.17). Here k is in the reciprocal axes of the conventional cell.", "Band gap in r²SCAN+rVV10 itself, by our DFT code in the ground state: 1.50 eV, indirect, from a point near k = (−0.43, 0.15, 0.15) to a point near k = (−0.46, 0.06, 0.21)."]}, "run_times": {"this_calculation": ["VASP, mTASK ground state and band-edge search (16 atoms, 24 k-points): 18 min on 16 vCPUs (AMD EPYC)."]}}